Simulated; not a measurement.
{"formula": "MgO", "space_group": "Fm-3m", "property": "point defect", "of": {"defect": "C on O's site"}, "method": {"name": "HSE06 supercell at one k-point, with the atoms relaxed from where r²SCAN left them after a search in PBEsol, and corrected for its size, with r²SCAN's changes of energy in a larger supercell of 160 atoms", "program": "VASP 6.6.1, with our DFT code for the band gap and the permittivities, and pydefect 0.10.1 for the correction", "known_error": "Only two deep acceptors' levels were checked, which were 0.06 and 0.13 eV deeper than measured; those tests had no larger supercell and no relaxation in the hybrid."}, "notes": ["The remaining notes are on the crystal's structure and ground state.", "The gap in r²SCAN is typically 20 to 30% too narrow, by our tests."], "caution": "Some of these results are doubtful; see the notes after them.", "values": {"host_band_gap_eV": 6.54, "stable_charges": null, "transition_levels": [{"charges": "+4/0", "above_valence_band_eV": null, "below_conduction_band_eV": null}, {"charges": "0/-1", "above_valence_band_eV": 3.75, "below_conduction_band_eV": 2.79}, {"charges": "-1/-2", "above_valence_band_eV": 4.91, "below_conduction_band_eV": 1.63}], "capture_of_a_carrier": {"charge_before": -1, "captures": "hole", "zero_phonon_line_eV": 3.75, "relaxation_energy_eV": 1.18, "mean_phonon_energy_meV": 71, "huang_rhys_factor": 16.7, "classical_barrier_to_nonradiative_capture_eV": 1.4, "emission_peak_if_radiative_eV": 2.57, "emission_width_at_300_K_eV": 0.73}}, "structure": {"cell": {"a": 4.204}, "sites": [["Mg", "4a", 0, 0, 0], ["O", "4b", 0.5, 0.5, 0.5]], "relaxed_in": "r²SCAN", "starting_structure": "a measured one from the Crystallography Open Database"}, "ground_state": {"method": "r²SCAN", "program": "our DFT code", "energy_above_hull_meV_per_atom": 0, "magnetic_order": "none"}, "notes_on_the_results": {"notes": ["Charges from +4 to −2 were calculated, in a supercell of 78 atoms whose images lie 9.9 Å apart. There, at one mean-value k-point, away from Γ, VASP relaxed 21 defect structures with PBEsol, and then, with r²SCAN, the best at each charge that the defect held. A relaxation stops, often at its first step in the second functional, once it is predicted to gain under 4 meV more in the first or 8 meV in the second, and that gain is counted. One that runs out of steps may have up to 50 meV left. The size correction (after Kumagai and Oba) uses a static permittivity of 9.8.", "VASP then relaxed the perfect cell and seven of the defect's structures in HSE06, on the same lattice. The perfect cell's atoms hardly moved. The valence-band top is the perfect cell's highest level, moved by r²SCAN's step from its k-point to the true top, and the gap of 6.5 eV is HSE06's by our DFT code.", "The study in r²SCAN has these doubts. The closed shell at a charge of +2 came out unstable beside a stable open one, from whose structure it wasn't started. So a lower form or spin of it may have been missed, and its energy and levels aren't settled. The hybrid started only from its structures, so a level beside a charge of +2 isn't settled here either.", "With r²SCAN, VASP also relaxed the states that are stable or nearly so in a larger supercell, of 160 atoms whose images lie 12.6 Å apart, and corrected them likewise. That changed their energies by +0.18 eV at +4, +0.08 eV at +3, 0.00 eV at +2, 0.00 eV at +1, −0.01 eV at 0, +0.01 eV at −1 and +0.03 eV at −2. HSE06 wasn't run in that cell, and its energies at those charges are given the same changes.", "As the Fermi level rises through the gap, the defect's charge seems to go from +4 to 0, then −1, then −2. (+4/0) isn't settled, and came out 1.93 eV above the valence-band top and 4.62 eV below the conduction-band bottom. It takes more than one electron at once (negative U), and there the charge +3 lies 0.96 eV higher, +2 lies 1.00 eV higher and +1 lies 0.09 eV higher. (0/−1) lies 3.75 eV above the valence-band top and 2.79 eV below the conduction-band bottom. (−1/−2) lies 4.91 eV above the valence-band top and 1.63 eV below the conduction-band bottom.", "Counting from the valence-band top, the study from r²SCAN's energies, in the same gap, has (+4/+1) at 1.72 eV; (+1/0) at 2.13 eV; (0/−1) at 3.89 eV; (−1/−2) at 5.13 eV. Not all of that study's levels are settled.", "At a charge of −2, it has 6 Mg at 2.06 Å, where O had 6 Mg at 2.10 Å. At a charge of −1, with one unpaired electron and 64% of the atoms' spin on one C, it has 6 Mg at 2.11 Å, where O had 6 Mg at 2.10 Å. At a charge of 0, with two unpaired electrons and 69% of the atoms' spin on one C, it has 6 Mg at 2.18 Å, where O had 6 Mg at 2.10 Å. At a charge of +4, it has 3 O at 1.46 Å and 3 Mg at 2.14 Å, where O had 6 Mg at 2.10 Å, and lies 1.8 Å off the site.", "The defect's own relaxation in HSE06 gained 0.02 eV at +4, 0.02 eV at +3, 0.02 eV at +2, 0.01 eV at +1, 0.00 eV at 0, 0.00 eV at −1 and 0.00 eV at −2.", "At a charge of −1 the defect can capture a hole from the valence-band top, which frees 3.75 eV. The atoms then move, by 1.3 amu^½ Å in mass-weighted distance, and give 1.18 eV to phonons, so the emission peaks at 2.57 eV. Of that relaxation, 0.50 eV is the correction for the cell's size, mostly for the ions' polarisation beyond it. The motion and its forces are only those within the cell. By the forces that set off that motion, the phonons' mean energy is 71 meV, and so the Huang–Rhys factor is 17. That makes the band 0.68 eV wide at half its height in the cold, and 0.73 eV at 300 K. The two states' parabolas cross 1.4 eV up, which is the classical barrier to capture without light. Any error in HSE06's gap passes into these energies. Stiff modes rule the phonons' mean energy, so the Huang–Rhys factor is a lower bound. In our one test, HSE06 put the emission of C in GaN 0.6 eV too low.", "No charge more positive than +4 was calculated, though it may reach one, so a level may be missing. Each charge's spin was chosen in PBEsol, at a k-point that splits degenerate levels, so a higher one may be the true one. Only the nearest neighbours are listed, so longer bonds may be left out.", "HSE06 often makes so wide a gap too narrow, by a few tenths of an eV or, in the widest, by over 2 eV, so levels may lie further from one edge or both than is given, and one just inside the true gap may be missed.", "The remaining notes are on the crystal's structure and ground state.", "Learned potentials relaxed some other structures of this formula and put them higher, and DFT didn't calculate them, so one may still be lower."]}, "run_times": {"this_property": ["Our DFT code, r²SCAN single point (2 atoms, 8×8×8 k-mesh): 4 s on 4 vCPUs (Intel Xeon).", "Our DFT code, HSE06 single point (2 atoms, 7×7×7 k-mesh): 2 s on 16 vCPUs (Intel Xeon).", "Our DFT code, r²SCAN single point with band energies (2 atoms, 10×10×10 k-mesh, bands at 4 k-points): 6 s on 4 vCPUs (Intel Xeon).", "Our DFT code, r²SCAN DFPT Γ-point phonons, permittivity and Born charges with their ground state (2 atoms, 8×8×8 k-mesh, 8×8×8 k-mesh for the density and further k-points of its own for the field's response): 7 s on 4 vCPUs (Intel Xeon).", "pydefect, finite-size charge corrections, 36 runs: 2 to 3 s each on 4 vCPUs (AMD EPYC), summing to 93 s.", "Its runs, timed or not, include those on the perfect crystal, and the semilocal search for the defect's structures."]}}